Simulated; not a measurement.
{"formula": "AgAuS2", "space_group": "C2/m", "property": "quasiparticle band gap", "method": {"name": "G₀W₀ from HSE06 with the DFT code's correction for the incomplete basis, without phonons or spin–orbit coupling", "program": "The DFT code, with the basis correction from", "known_error": "In our tests on 27 compounds of Ag, G₀W₀ from HSE06 with the basis correction and the self-energy's diagonal alone missed 14 measured band gaps by 0.3 eV on average (by 11% in the median) and by 0.8 at worst, and was too wide in 13 and too narrow in 1. It lay from 0.01 eV above to 1.25 eV above the 13 measured optical gaps, which excitons can lower, and differed from them by 20% in the median. Spin–orbit coupling was included in 1 of those tests. So narrow a gap in HSE06 may give a larger error."}, "notes": ["Spin–orbit coupling on Au can narrow the gap by tenths of an eV or more where its p or d states form a band edge, above all a degenerate one.", "Coordinates of k are in the reciprocal axes of the conventional cell.", "The remaining notes are on the crystal's structure and ground state.", "r²SCAN+rVV10 puts Cu's and Ag's filled d levels too high, so such a compound's gap is typically 0.6 to 1.1 eV too narrow, and can close."], "caution": "Some of these results are doubtful; see the notes after them.", "values": {"band_gap_eV": 0.36, "gap_type": "indirect", "valence_top_at": "near k = (0, 0.08, 0.02)", "conduction_bottom_at": "near k = (0.83, 0.27, 0.1)", "least_direct_gap_eV": 1.48, "least_direct_gap_at": "near k = (1, 0.25, 0)", "numerical_error_eV": 0.25, "quasiparticle_weight_at_valence_top": 0.77, "quasiparticle_weight_at_conduction_bottom": 0.78, "gap_between_the_same_states_in_HSE06_eV": 0.18, "gap_between_the_same_states_with_bare_exchange_eV": 4.9, "band_gap_with_spin_orbit_eV": null}, "structure": {"cell": {"a": 7.522, "b": 3.524, "c": 6.596, "beta": 113.67}, "sites": [["Ag", "2a", 0, 0, 0], ["Au", "2d", 0, 0.5, 0.5], ["S", "4i", 0.164, 0, 0.7462]], "relaxed_in": "r²SCAN+rVV10", "starting_structure": "a calculated one from the Alexandria database"}, "ground_state": {"method": "r²SCAN+rVV10", "program": "dft", "energy_above_hull_meV_per_atom": 5, "band_gap_eV": 0.0, "band_gap_with_spin_orbit_eV": 0.0, "magnetic_order": "none"}, "notes_on_the_results": {"notes": ["On 192 k-points, with the screening and the empty bands cut off at 100 eV, G₀W₀'s gap is an unconverged 0.35 eV between the final edge states. Extrapolating the mesh, from 98 and 192 points, changes that by −0.02 eV. The DFT code's own correction for the incomplete basis, taken from two further runs on that finer mesh, one without it and one with it and with the program's own choice of bands and screening cutoff, changes it by +0.03 eV. An edge lies between the mesh's points, where the correction is interpolated. The numerical error is about ±0.25 eV, mostly from the basis. The basis's share of that error isn't measured for this crystal, but is taken as 40% of the correction, and at least 0.25 eV.", "A gap as narrow as HSE06's screens too strongly, and one step of GW from it is unreliable.", "The compact d levels of Ag and Au converge very slowly with the basis in GW, so where they form a band edge, the gap rests on the DFT code's correction for that basis, and may be off by a few tenths of an eV. Its accuracy isn't established for Au, where the error may be larger.", "The gap with spin–orbit coupling isn't given. The coupling's effect is taken from r²SCAN's band edges, and without a hybrid the crystal has hardly any gap.", "As is usual, this G₀W₀ takes only the self-energy's diagonal, and linearises the quasiparticle equation. The weights Z are from the runs without the basis correction.", "The DFT code gives the quasiparticle levels and their correction for the basis, and our own scripts extrapolate them in k-points and interpolate them onto a denser mesh of k-points.", "The remaining notes are on the crystal's structure and ground state.", "The crystal's strongest bonds, judged by their lengths, formed layers before its relaxation, and now form a three-dimensional network.", "The crystal lies 5 meV per atom above another structure of this formula, one built by analogy with a form of NaAuSe₂, in space group P2_1/c."]}, "run_times": {"this_property": ["G₀W₀@HSE06 quasiparticle energies with their ground state, 2 runs (4 atoms, 207 bands, 100 eV screening cutoff): 23 s (98 k-points) and 50 s (192 k-points) on 16 vCPUs (Intel Xeon).", "r²SCAN+rVV10 single point with band energies (4 atoms, 605 k-points, bands at 86 k-points): 11 s on 4 vCPUs (Intel Xeon).", "G₀W₀@HSE06 quasiparticle energies without the basis correction, with their ground state (4 atoms, 192 k-points, 207 bands, 100 eV screening cutoff): 4.3 min on 4 vCPUs (Intel Xeon).", "G₀W₀@HSE06 quasiparticle energies with the basis correction, with their ground state (4 atoms, 192 k-points, 140 bands, 100 eV screening cutoff): 4.1 min on 4 vCPUs (Intel Xeon).", "r²SCAN single point (4 atoms, 120 k-points): 4 s on 4 vCPUs (AMD EPYC).", "r²SCAN single point (4 atoms, 3,000 k-points): 27 s on 16 vCPUs (Intel Xeon).", "r²SCAN single point with band energies, 2 runs (4 atoms, 605 k-points): 18 s (bands at 766 k-points) and 41 s (bands at 2,604 k-points) on 16 vCPUs (Intel Xeon).", "r²SCAN single point with band energies, 2 runs (4 atoms, 605 k-points): 7 s (bands at 42 k-points) and 10 s (bands at 26 k-points) on 4 vCPUs (Intel Xeon).", "Together these used 78 vCPU-minutes."]}}